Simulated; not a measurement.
{"formula": "NaCrHf2F11", "space_group": "P-1", "property": "relaxed structure and formation energy", "method": {"name": "r²SCAN+U (U = 1 eV on Cr)", "program": "dft", "known_error": "On oxides and halides with a U in our tests, it missed measured formation enthalpies by 0.03 eV per atom and volumes by 1% on average. Its competing phases and elements may have used any of our builds. Put on one zero, their energies agreed within 0.13 meV per atom in nine of ten, but about one magnetic run in fifty ended in another state."}, "notes": ["A learned potential took the relaxation's first steps, and DFT finished it. No distortion of lower symmetry was looked for, except any that an order of spins or orbitals brings, so the crystal may be unstable against one.", "The values with spin–orbit coupling rest on a further run, with no atom moved and the spins started along c. All the others leave it out.", "The hull is built from a list of measured and predicted phases of these elements, in the same method. Most of those were relaxed by a learned potential and then loosely by DFT, which in a few left the potential's cell as it was.", "The energies of the metals with a U, and of O₂, F₂ and Cl₂, each have a shift that is fitted to measured formation enthalpies.", "In our tests on fluorides of Cr and Co, the method favoured the metal's higher valence by about 0.2 eV per metal atom, which bears on the energy above the hull.", "A label such as F1 counts that element's sites, in the structure's order.", "The formation energy is relative to bcc Na, Cr's fitted energy, hcp Hf and F₂'s fitted energy.", "Our list of phases has no other structure of this formula, so none was compared.", "In our tests on five chlorides and bromides, the gap in r²SCAN with a U was up to 1.5 eV too narrow. We have tested no fluoride, whose gap may be several eV too narrow.", "r²SCAN+U can choose the wrong magnetic order, or give one to a crystal that really has none."], "caution": "Some of these results are doubtful; see the notes after them.", "structure": {"cell": {"a": 5.518, "b": 5.833, "c": 7.686, "alpha": 111.09, "beta": 96.37, "gamma": 106.02}, "sites": [["Na", "1a", 0, 0, 0], ["Cr", "1g", 0, 0.5, 0.5], ["Hf", "2i", 0.4883, 0.2666, 0.7664], ["F", "1f", 0.5, 0, 0.5], ["F", "2i", 0.2047, 0.9375, 0.7237], ["F", "2i", 0.2561, 0.5163, 0.3396], ["F", "2i", 0.2151, 0.3785, 0.6533], ["F", "2i", 0.2361, 0.8123, 0.1118], ["F", "2i", 0.3532, 0.3378, 0.0238]], "relaxed_in": "r²SCAN+U (U = 1 eV on Cr)", "before_relaxation": {"source": "a guess, made by putting other elements into another crystal's structure, and relaxing or resizing it with learned potentials", "space_group": "P-1", "cell": {"a": 5.582, "b": 5.766, "c": 7.656, "alpha": 111.55, "beta": 96.52, "gamma": 105.83}, "sites": [["Na", "1a", 0, 0, 0], ["Cr", "1g", 0, 0.5, 0.5], ["Hf", "2i", 0.4894, 0.2669, 0.7663], ["F", "1f", 0.5, 0, 0.5], ["F", "2i", 0.1914, 0.9433, 0.7096], ["F", "2i", 0.2326, 0.5209, 0.3246], ["F", "2i", 0.2489, 0.4069, 0.6528], ["F", "2i", 0.2639, 0.8379, 0.109], ["F", "2i", 0.3365, 0.3421, 0.0133]]}}, "values": {"formation_energy_eV_per_atom": -3.692, "energy_above_hull_meV_per_atom": 5, "band_gap_eV": 2.25, "gap_is_direct": true, "least_direct_gap_eV": 2.25, "density_g_per_cm3": 4.93, "volume_Å3_per_atom": 14.38, "magnetic_order": "ferromagnetic", "kind_of_order_is_decided_in_this_method": false, "net_moment_μB_per_formula_unit": 4.0, "formation_energy_with_spin_orbit_eV_per_atom": -3.689, "band_gap_with_spin_orbit_eV": 2.25, "dimensions_of_bonding": 3, "is_polar": false, "nearest_neighbours_Å": {"Hf–F": 1.94, "Cr–F": 1.98, "Na–F": 2.2}, "neighbours": {"Na": "8 F (6 at 2.20 to 2.47 and 2 at 3.01 Å) [distorted NaF₈ hexagonal bipyramid]", "Cr": "6 F (2 at 1.98, 2 at 2.01 and 2 at 2.36 Å) [CrF₆ octahedron, uneven bonds, angles 86 to 94°]", "Hf": "7 F at 1.94 to 2.14 Å [HfF₇ pentagonal bipyramid]", "F1": "2 Hf at 2.10 Å (180° apart)", "F2": "1 Hf at 2.00 Å, 1 Cr at 2.36 Å and 1 Na at 2.47 Å", "F3": "1 Cr at 1.98 Å, 1 Hf at 2.07 Å (Cr–F–Hf 149°) and 1 Na at 3.01 Å", "F4": "1 Cr at 2.01 Å and 1 Hf at 2.03 Å (Cr–F–Hf 167°)", "F5": "1 Hf at 1.94 Å and 1 Na at 2.20 Å", "F6": "2 Hf at 2.13 and 2.14 Å and 1 Na at 2.29 Å"}, "shortest_distances_of_other_pairs_Å": {"Hf–Hf": 3.6, "Na–Hf": 3.7, "Cr–Hf": 3.9, "Na–Cr": 3.9}, "lowest_mixture_of_other_formulas": [{"formula": "Na7Hf6F31", "space_group": "R3", "share_of_atoms": 0.419, "formation_energy_eV_per_atom": -3.809, "structure_is_by_analogy": true}, {"formula": "HfF4", "space_group": "P4_2/m", "share_of_atoms": 0.381, "formation_energy_eV_per_atom": -4.093, "structure_is_by_analogy": true}, {"formula": "CrF3", "space_group": "R-3c", "share_of_atoms": 0.178, "formation_energy_eV_per_atom": -3.044, "structure_is_from": "the Materials Project"}, {"formula": "Cr", "share_of_atoms": 0.022}], "energy_above_that_mixture_meV_per_atom": 5}, "notes_on_the_results": {"notes": ["Another state ties with parallel spins, which are shown by convention.", "The lowest orders that were compared lie within 1 meV per magnetic atom of each other, so in this method the crystal would order only below about 10 K, if at all, unless other pairs of spins couple more strongly.", "Through its 8 F, Na shares edges with 2 Cr and 4 Hf, and corners with 2 Hf. Through its 6 F, Cr shares edges with 2 Na, and corners with 6 Hf. Through its 7 F, Hf shares edges with 2 Na and 1 Hf, and corners with 1 Na, 3 Cr and 1 Hf.", "The HfF₄ in the mixture lies 6 meV per atom below a measured form, which is in space group C2/c (COD 1539700).", "The lowest calculated mixture of competing phases rests on the fitted energy of Cr, with which that metal's compounds are usually off by 0.1 eV for each of its atoms, and seldom by over 0.3. Alloys and other metal-rich compounds of Cr are left out in r²SCAN+U, and one of them might lower the mixture.", "The magnetic order is undecided, since the lowest states are too close to rank with confidence.", "Occupations of the d shells' natural orbitals, out of 1 for each spin, with U = 1 eV on Cr: Cr, majority 0.99, 0.98 × 2, 0.96, 0.16 and minority 0.12, 0.06, 0.05, 0.03 × 2.", "The electrons with a U may settle in several states, and this is the lowest that a search found in this cell.", "The band gap is direct, at Γ. Both edges of the gap belong to the majority spin. The conduction bands are as low at the zone-boundary point k = (0, 0.5, 0), to within 0.01 eV. Here k is in the reciprocal axes of the conventional cell."]}, "run_times": {"relaxation_and_ground_state": ["The learned potential PET-OMat, first guess at the structure, which DFT may not use (15 atoms): 8 s on 4 vCPUs (AMD EPYC).", "r²SCAN+U single point, 14 runs (spin-polarised): from 5 s (15 atoms, 48 k-points) to 27 s (30 atoms, 120 k-points) on 16 vCPUs, summing to 3.3 min.", "r²SCAN+U single point, 5 runs (15 atoms, spin-polarised, light settings): from 15 s (36 k-points) to 21 s (40 k-points) on 4 vCPUs (Intel Xeon), summing to 90 s.", "r²SCAN+U search for the lowest filling of the orbitals, 2 runs (15 atoms, spin-polarised, light settings): 14 s (12 k-points) and 15 s (18 k-points) on 4 vCPUs.", "r²SCAN+U relaxation (15 atoms, 48 k-points, spin-polarised, 8 steps): 14 s on 16 vCPUs (AMD EPYC).", "r²SCAN+U single point with band energies, 3 runs (15 atoms, spin-polarised): from 6 s (36 k-points, bands at 20 k-points) to 22 s (240 k-points, bands at 186 k-points) on 16 vCPUs (AMD EPYC), summing to 46 s.", "r²SCAN+U+SOC single point with band energies (15 atoms, 36 k-points, bands at 20 k-points): 25 s on 16 vCPUs (Intel Xeon).", "Together these used 83 vCPU-minutes."]}}